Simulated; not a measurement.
{"defect": "Al in place of Si", "place": "1.4 Å into the 4H-SiC from interface 2, the C face, (000-1), of 4H-SiC under SiO₂", "stack": "SiO₂ on the polar faces of 4H-SiC", "series": ["an impurity on one Si site of 4H-SiC (at atom Si28) in a stack of SiO₂ on the polar faces of 4H-SiC, by its element"], "model": "The clean cell has 282 atoms and is 11.1 × 11.1 Å in the plane. It repeats 15 Å of 4H-SiC and 11 Å of amorphous SiO₂, with no vacuum. In the plane the 4H-SiC has r²SCAN's lattice constant (a = 3.078 Å). The film is one small, fully bonded network of about 2.2 g/cm³, which stands in for the glass. Interface 1 has 11 Si–O bonds to the film, with one C adatom on three Si. Interface 2 has eight C–Si and three C–O bonds to the film. The cell is one of 48 networks that were annealed by switching bonds under a model of springs, with eight H atoms on chosen sorts of site. The learned potential PET-MAD relaxed the lowest, and r²SCAN chose among eight for a low energy, a clean gap, a small field in the channel and a usual density. The cell was aged until 47 anneals and pushes with PET-MAD proposed nothing that r²SCAN put 0.01 eV lower. r²SCAN then relaxed its atoms and its period. A real interface has many local structures, and this is only one.", "method": "Plane-wave PAW DFT in our DFT code, with waves that fade out about a cutoff of 510 eV and end at 561, the one k-point (¼, ¼, ¼) and 0.01 eV of Gaussian smearing. The meta-GGA r²SCAN and the screened hybrid HSE06 each relaxed all the atoms, at a fixed lattice. The learned potential PET-MAD, which knows no charge, relaxed 54 starts near this site and proposed 15 forms. Rough neutral single points, and then the relaxed states' orbitals, suggested which charges could be stable with the Fermi level between about -1.6 and 4.7 eV on HSE06's scale below. No charge past ±4 was tried, nor past ±2 in a cell that differs from the clean one only by an O atom or an added H. r²SCAN relaxed the likeliest forms, and some that were built by rule, with the charge +1, 0 or −1. In each charge that it held, it also relaxed any new form among the lowest two that another learned potential found from those forms and 32 or more distortions. That search had two rounds, whose starts and forms are counted together, repeats included. The second had more and other distortions, and handed up to twice as many forms to r²SCAN. HSE06 relaxed the lowest of them and further starts, with the charge +1, 0 or −1. Each charge's lowest state was then solved again, in every functional, with a free spin and a search for lower electronic states. A charge counts only if it stays at the defect. Its periodic images are removed by this study's own solution of Komsa and Pasquarello's model, with a Gaussian charge and a fitted dipole between layers of calculated permittivity, lined up at the far atoms. As a check, HSE06 relaxed each state again in a cell of twice the area, without that search. A layer's band edges are calculated apart, in the same functional on a k-mesh, and lined up by the potential at its inner atoms. They are the bulk material's, and lack a thin layer's confinement, though a monolayer's are those of the lone sheet. A crystal's have r²SCAN's shift from spin–orbit coupling, which nothing else has, and a glass's lie in the tails of its bands. No energy has vibrations or temperature.", "known_errors": "Against 10 measured levels of dangling bonds at Si and SiC under SiO₂, HSE06 was 0.58 eV off on average (28% of the gap). That failed our check, as it did no better between like cases than predicting no change. On Si its +1/0 levels were on average 0.31 eV too low (28%), and its 0/−1 levels 0.13 eV too high (12%). On SiC those of a C adatom over a second-layer C, which may not be the measured centre, were 2.01 eV too high (62%). On the hollow site, which was tried afterwards, its +1/0 level was 0.43 eV too low (13%), and its 0/−1 level 0.92 eV too high (28%). Against 46 measured levels of main-group defects in bulk crystals, placed in the middle of such stacks' channels, HSE06 gave a value for 43, and was 0.13 eV off on average (7% of the gap). That missed our marks, but beat predicting no change between like cases. Against 24 measured levels of transition metals placed likewise, HSE06 was 0.18 eV off on average (13% of the gap). That passed our check. Against 9 measured levels in insulators, which are less surely assigned, HSE06 gave a value for 7, and was 0.54 eV off on average (8% of the insulator's calculated gap), mostly too low. That missed our marks, but beat predicting no change between like cases. Against 36 measured valence offsets at insulators, HSE06 was 0.73 eV off on average (36% of their size), mostly too low. That missed our marks, but beat predicting no change between like cases. HSE06's isotropic hyperfine couplings were a median of 22% from 9 measured ones. That missed our marks, but beat predicting no change between like cases. This stack's HSE06 barrier for holes from 4H-SiC into amorphous SiO₂, at its (0001) face, is 0.64 eV (23%) under the median of 4 laboratories' measurements, which span 1.1 eV. This stack's HSE06 barrier for electrons from the valence edge of 4H-SiC into amorphous SiO₂, at its (0001) face, is 0.72 eV (12%) under one laboratory's measurement. A 4×4 k-mesh moved r²SCAN's formation energies of seven defects by up to 0.03 eV (about 1%) in a stack on Si that is 12 Å wide, and a Si vacancy's by 0.18 eV (about 5%) in one of 11 Å. The search for forms had one round unless the method says two, and it can miss a lower one, above all in a glass. After one round, a harder search put some charge over 0.1 eV lower in r²SCAN in 18 of 70 random defects, by 0.55 eV on average (19% of those formation energies) and up to 1.3. After two, a third round did so in 8 of 50 others, by 0.47 eV on average (23% of those formation energies) and up to 1.0. A state with fewer than two unpaired electrons had our DFT code's light search for lower electronic states, and its standard one lowered none of 180 such states. In 139 defects, VASP's r²SCAN levels on the same structures differed by 0.02 eV on average (0.8% of the first layer's HSE06 gap).", "notes": ["In HSE06 these atoms have left their sites in the clean stack, by up to 1.5 Å: in charge +1, O271. The energies and levels of such a charge include that rearrangement.", "At a level outside the gap of 4H-SiC, one of the two charges would in time give its carrier to those bands. It stays at the defect here, since this thin cell's gap is wider or its own atoms hold it."], "conventions": "Edges, levels and orbitals count from each functional's own valence edge of 4H-SiC, where that layer comes nearest to the defect. A formation energy has the Fermi level there, and exchanges atoms with fcc Al and Si. A solid element has its r²SCAN structure, a dense k-mesh, and no spin unless it's Cr, Mn, Fe, Co or Ni. A hybrid's energy for a metal is a doubtful zero, as the program often warned there of an unstable state, and its search lowered Co and Ni by 0.1 to 0.3 eV an atom. Atoms keep their numbers in the clean stack. The near atoms' places count from the defect's centre, with z across the layers. Each is at its periodic image nearest that, so a bond may cross the cell's edge. An IAO charge is an atom's charge in our DFT code's intrinsic atomic orbitals. A distortion includes any shift of whole layers against each other, which so small a cell can exaggerate.", "the_site_in_the_clean_stack_in_HSE06": {"atoms": [{"atom": "Si28", "bonds_angstrom": ["C 1.874", "C 1.875", "C 1.882", "C 1.907"], "bond_angles_degrees": [106.0, 107.9, 110.0, 110.2, 110.8, 112.0], "iao_charge": 1.06}]}, "band_edges_eV": {"HSE06": {"4H-SiC": {"valence": 0.0, "conduction": 3.13}, "amorphous SiO₂": {"valence": -2.37, "conduction": 5.11}}, "HISS": {"4H-SiC": {"valence": 0.0, "conduction": 3.67}, "amorphous SiO₂": {"valence": -2.68, "conduction": 5.86}}, "TASK": {"4H-SiC": {"valence": 0.0, "conduction": 2.96}, "amorphous SiO₂": {"valence": -2.13, "conduction": 6.37}}, "r²SCAN": {"4H-SiC": {"valence": 0.0, "conduction": 2.6}, "amorphous SiO₂": {"valence": -1.93, "conduction": 4.43}}, "G₀W₀ from HSE06, in the bulk crystal, on HSE06's scale, with no like correction to the defect's levels": {"known_error": "G₀W₀'s edges aren't shown to be better than the hybrids'. It has no vertex terms or vibrations, its gap of Si is 1.41 eV, or 26% over the 1.12 measured at room temperature, and a start from r²SCAN made seven crystals' gaps 6 to 15% narrower.", "4H-SiC": {"valence": -0.68, "conduction": 3.01}}}, "lowest held charges as the Fermi level rises through the gap of 4H-SiC": {"HSE06": ["0", "−1"], "HISS": ["0", "−1"], "TASK": ["0", "−1"], "r²SCAN": ["0", "−1"]}, "charge_transition_levels": [{"charges": "+1/0", "eV": {"HSE06": -0.88, "HISS": -0.68, "TASK": -1.38, "r²SCAN": -1.3}, "against 4H-SiC": {"under the valence edge": ["HSE06", "HISS", "TASK", "r²SCAN"]}, "in_HSE06": {"both_charges_can_be_the_lowest": true, "mass_weighted_distortion_angstrom_root_u": 7.5, "note": "The two charges differ in their bonds, so the distortion and any relaxation energy include that rebonding, which may have a barrier.", "from the edges of 4H-SiC, eV": {"over_valence": -0.88, "under_conduction": 4.01}, "from the edges of amorphous SiO₂, eV": {"over_valence": 1.49, "under_conduction": 5.98}, "at the fixed atoms of charge +1": {"vertical_level_eV": 1.03, "relaxation_energy_eV": 1.91}, "eV in a cell of twice the area": -0.85}}, {"charges": "0/−1", "eV": {"HSE06": 0.9, "HISS": 1.1, "TASK": 0.68, "r²SCAN": 0.61}, "against 4H-SiC": {"in the gap": ["HSE06", "HISS", "TASK", "r²SCAN"]}, "in_HSE06": {"both_charges_can_be_the_lowest": true, "mass_weighted_distortion_angstrom_root_u": 1.1, "from the edges of 4H-SiC, eV": {"over_valence": 0.9, "under_conduction": 2.24}, "from the edges of amorphous SiO₂, eV": {"over_valence": 3.26, "under_conduction": 4.21}, "at the fixed atoms of charge 0": {"vertical_level_eV": 1.6, "relaxation_energy_eV": 0.7}, "at the fixed atoms of charge −1": {"vertical_level_eV": 0.34, "relaxation_energy_eV": 0.56}, "eV in a cell of twice the area": 0.87}}], "U = E(q+1) + E(q−1) − 2E(q), in eV, by q": {"0": {"HSE06": 1.78, "HISS": 1.79, "TASK": 2.06, "r²SCAN": 1.91}}, "charge_states": [{"charge": "+1", "formation_energy_eV": {"HSE06": 2.65, "HISS": 2.52, "r²SCAN": 2.87}, "in_HSE06": {"net_spin_moment_mu_B": 0, "atoms": [{"atom": "Al283", "bonds_angstrom": {"C10": 1.912, "C43": 1.928, "C15": 1.942, "O271": 2.02}, "bond_angles_degrees": [93.7, 106.7, 111.8, 112.8, 114.9, 115.7], "iao_charge": 0.91}, {"atom": "C14", "bonds_angstrom": {"O271": 1.31, "Si18": 1.836, "Si214": 1.922}, "bond_angles_degrees": [115.1, 117.3, 123.5], "iao_charge": -0.18, "iao_charge_in_the_clean_stack": -0.57}, {"atom": "Si25", "bonds_angstrom": {"C9": 1.808, "O271": 1.811, "C40": 1.825, "C13": 1.853}, "bond_angles_degrees": [93.0, 107.1, 108.7, 111.5, 115.6, 118.5], "iao_charge": 1.23, "iao_charge_in_the_clean_stack": 1.05}, {"atom": "Si214", "bonds_angstrom": {"O261": 1.6, "O242": 1.636, "O256": 1.648, "C14": 1.922}, "bond_angles_degrees": [92.5, 106.8, 108.6, 110.8, 116.1, 119.5], "iao_charge": 1.67, "iao_charge_in_the_clean_stack": 1.79}, {"atom": "O271", "bonds_angstrom": {"C14": 1.31, "Si25": 1.811, "Al283": 2.02}, "bond_angles_degrees": [113.1, 114.8, 123.2], "iao_charge": -0.46, "iao_charge_in_the_clean_stack": -0.67}], "new_bonds_angstrom": {"C10–Al283": 1.91, "C14–Si214": 1.92, "C15–Al283": 1.94, "Si25–O271": 1.81, "C43–Al283": 1.93, "O271–Al283": 2.02}, "broken_bonds_angstrom": {"C14–Si25": 2.64, "Si214–O271": 2.86}, "largest_move_of_a_host_atom_angstrom": {"within 5 Å": 1.5, "beyond": 0.28}, "localised_orbitals": [{"eV": 0.83, "spin": "both", "filling": 0.0, "share_on_the_near_atoms": 0.66, "largest_shares": {"C14": 0.49, "O271": 0.11, "C3": 0.1}}], "included_correction_for_periodic_images_eV": 0.13, "near_atoms_angstrom": {"Al283": [-0.07, 0.0, 0.01], "C15": [0.52, 1.71, -0.69], "C43": [0.07, -0.07, 1.94], "C10": [-1.76, -0.56, -0.69], "O271": [0.91, -1.63, -0.7], "C14": [2.08, -1.34, -1.21], "O262": [-0.2, 0.14, -2.94], "Si57": [-1.21, 1.19, 2.49], "Si26": [-2.93, 0.71, -0.03], "Si29": [-0.76, 2.94, -0.09], "Si204": [0.34, 1.68, -2.52], "Si196": [-1.68, -0.49, -2.52], "Si30": [2.18, 2.17, 0.01], "Si56": [-0.39, -1.77, 2.5], "Si59": [1.76, 0.44, 2.5], "Si23": [-2.12, -2.26, -0.06], "Si18": [3.29, -0.64, -0.02], "Si25": [0.79, -3.26, 0.07], "C40": [0.91, -3.02, 1.87], "C9": [-0.87, -3.55, -0.58], "Si214": [2.77, -2.17, -2.8], "C13": [2.18, -4.31, -0.57], "O242": [1.84, -3.46, -3.16], "O261": [2.96, -1.09, -3.96], "O256": [4.25, -2.4, -2.12]}}, "change of HSE06's formation energy in a cell of twice the area, eV": -0.01, "higher_forms_without_the_electronic_search": {"r²SCAN": [{"eV_higher": 0.16, "net_spin_moment_mu_B": 0, "new_bonds_angstrom": {"C10–Al283": 1.93, "C14–Si214": 1.93, "C15–Al283": 1.92, "Si18–O271": 1.83, "C43–Al283": 1.92, "O271–Al283": 1.94}, "broken_bonds_angstrom": {"C14–Si18": 2.51, "Si214–O271": 2.81}}, {"eV_higher": 0.22, "net_spin_moment_mu_B": 0, "new_bonds_angstrom": {"C10–Al283": 1.92, "C14–Si214": 1.93, "C15–Al283": 1.94, "C43–Al283": 1.95, "O271–Al283": 1.77}, "broken_bonds_angstrom": {"Si214–O271": 2.73}}, {"eV_higher": 0.26, "net_spin_moment_mu_B": 0, "new_bonds_angstrom": {"C10–C14": 1.73, "C14–C43": 1.58, "C14–Al283": 1.85, "C15–Al283": 1.92, "Si18–O271": 1.82, "O262–Al283": 1.84, "O271–Al283": 1.83}, "broken_bonds_angstrom": {"C14–Si18": 3.34, "C14–O271": 2.83}}]}}, {"charge": "0", "formation_energy_eV": {"HSE06": 1.77, "HISS": 1.84, "r²SCAN": 1.56}, "in_HSE06": {"net_spin_moment_mu_B": 1, "atoms": [{"atom": "Al283", "bonds_angstrom": {"C15": 1.94, "C10": 1.947, "C43": 1.95, "C14": 2.148}, "bond_angles_degrees": [104.5, 108.8, 109.1, 109.8, 112.2, 112.3], "iao_charge": 0.83}, {"atom": "C14", "bonds_angstrom": {"O271": 1.371, "Si18": 1.877, "Si25": 1.892, "Al283": 2.148}, "bond_angles_degrees": [103.4, 105.8, 106.0, 106.7, 116.7, 117.0], "iao_charge": -0.43, "iao_charge_in_the_clean_stack": -0.57}], "new_bonds_angstrom": {"C10–Al283": 1.95, "C14–Al283": 2.15, "C15–Al283": 1.94, "C43–Al283": 1.95}, "largest_move_of_a_host_atom_angstrom": {"within 5 Å": 0.18, "beyond": 0.05}, "hirshfeld_spins": {"C14": 0.34, "O271": 0.15, "C3": 0.08, "Al283": 0.08}, "hyperfine_couplings_MHz": [{"atom": "C14", "isotope": "C-13", "isotropic": 36.5, "principal_values": [-9.6, -7.4, 126.4]}, {"atom": "O271", "isotope": "O-17", "isotropic": -38.2, "principal_values": [-89.2, -13.2, -12.1]}, {"atom": "Si18", "isotope": "Si-29", "isotropic": 31.7, "principal_values": [16.7, 37.5, 40.8]}, {"atom": "C3", "isotope": "C-13", "isotropic": 15.8, "principal_values": [3.5, 3.9, 39.9]}], "localised_orbitals": [{"eV": 1.27, "spin": "down", "filling": 0.0, "share_on_the_near_atoms": 0.69, "largest_shares": {"C14": 0.33, "O271": 0.12, "C3": 0.08, "Al283": 0.08}}], "included_correction_for_periodic_images_eV": 0.0, "near_atoms_angstrom": {"Al283": [0.0, 0.0, 0.0], "C15": [0.48, 1.75, -0.7], "C10": [-1.74, -0.54, -0.7], "C43": [0.07, -0.06, 1.95], "C14": [1.48, -1.42, -0.63], "O271": [1.6, -1.29, -1.99], "Si57": [-1.22, 1.19, 2.47], "Si26": [-2.95, 0.71, -0.04], "Si30": [2.15, 2.15, 0.01], "O262": [-0.32, 0.24, -3.03], "Si204": [0.3, 1.7, -2.52], "Si29": [-0.78, 2.96, -0.1], "Si23": [-2.1, -2.23, -0.08], "Si56": [-0.38, -1.77, 2.49], "Si196": [-1.71, -0.48, -2.53], "Si59": [1.75, 0.44, 2.54], "Si18": [3.07, -0.74, 0.08], "Si25": [0.9, -3.1, 0.02]}}, "change of HSE06's formation energy in a cell of twice the area, eV": 0.01, "higher_forms_without_the_electronic_search": {"r²SCAN": [{"eV_higher": 1.14, "net_spin_moment_mu_B": 1, "new_bonds_angstrom": {"C10–Al283": 1.91, "C14–Si214": 1.85, "C15–Al283": 1.95, "Si25–O271": 1.74, "C43–Al283": 1.95, "O271–Al283": 1.9}, "broken_bonds_angstrom": {"C14–Si25": 2.62, "Si214–O271": 2.86}}, {"eV_higher": 1.36, "net_spin_moment_mu_B": 1, "new_bonds_angstrom": {"C10–Al283": 1.92, "C14–Si214": 1.92, "C15–Al283": 1.93, "C43–Al283": 1.96, "O271–Al283": 1.77}, "broken_bonds_angstrom": {"Si214–O271": 2.72}}]}}, {"charge": "−1", "formation_energy_eV": {"HSE06": 2.67, "HISS": 2.94, "r²SCAN": 2.17}, "in_HSE06": {"net_spin_moment_mu_B": 0, "atoms": [{"atom": "Al283", "bonds_angstrom": {"C10": 1.964, "C15": 1.968, "C43": 1.985, "C14": 1.985}, "bond_angles_degrees": [106.1, 107.7, 109.2, 110.2, 110.9, 112.7], "iao_charge": 0.8}], "new_bonds_angstrom": {"C10–Al283": 1.96, "C14–Al283": 1.99, "C15–Al283": 1.97, "C43–Al283": 1.98}, "largest_move_of_a_host_atom_angstrom": {"within 5 Å": 0.1, "beyond": 0.06}, "included_correction_for_periodic_images_eV": 0.1, "near_atoms_angstrom": {"Al283": [0.03, -0.06, -0.03], "C15": [0.46, 1.75, -0.69], "C43": [0.05, -0.05, 1.96], "C10": [-1.76, -0.52, -0.69], "C14": [1.42, -1.36, -0.58], "O271": [1.57, -1.25, -2.03], "Si57": [-1.22, 1.19, 2.47], "Si30": [2.14, 2.13, 0.0], "Si26": [-2.95, 0.71, -0.04], "Si204": [0.3, 1.7, -2.5], "Si23": [-2.09, -2.23, -0.08], "Si29": [-0.78, 2.96, -0.1], "Si56": [-0.38, -1.76, 2.49], "O262": [-0.36, 0.27, -3.04], "Si196": [-1.72, -0.47, -2.52], "Si59": [1.74, 0.43, 2.52], "Si18": [3.05, -0.8, 0.06]}}, "change of HSE06's formation energy in a cell of twice the area, eV": -0.01, "higher_forms_without_the_electronic_search": {"r²SCAN": [{"eV_higher": 1.5, "net_spin_moment_mu_B": 0, "new_bonds_angstrom": {"C10–Al283": 1.93, "C14–Si214": 1.88, "C15–Al283": 1.93, "C43–Al283": 1.99, "O271–Al283": 1.73}, "broken_bonds_angstrom": {"Si214–O271": 2.67}}]}}], "to_add_to_HSE06's_formation_energies_eV": {"with Si from 4H-SiC that is in equilibrium with the element C": -0.55}, "agreement_of_the_functionals": {"formation_energies_of_one_sign": "3 of 3"}, "run_times": ["r²SCAN relaxation in our DFT code (282 atoms): 48 s on 16 vCPUs (AMD EPYC).", "search of the defect's forms with the learned potential PET-MAD, 2 runs (282 atoms): 314 to 685 s each on 16 vCPUs (AMD EPYC).", "r²SCAN single point with a search for lower states in our DFT code (282 atoms): 100 s on 16 vCPUs (AMD EPYC).", "r²SCAN rough single points on the proposed forms in our DFT code, 3 runs (282 atoms): 92 to 131 s each on 16 vCPUs (AMD EPYC 9755).", "r²SCAN relaxation in our DFT code, 22 runs (282 atoms): 10 to 23 s each on one H100.", "relaxations with a learned potential, and not DFT, 6 runs (282 atoms): 7 to 19 s each on one shared H100.", "r²SCAN single point with a search for lower states in our DFT code, 7 runs (282 atoms): 11 to 32 s each on one H100.", "HSE06 relaxation in our DFT code (282 atoms): 221 s on 16 vCPUs (AMD EPYC).", "HSE06 single point with a search for lower states in our DFT code (282 atoms): 29 s on one H200.", "HSE06 relaxation in our DFT code, 6 runs (282 to 564 atoms): 22 to 59 s each on one H100.", "HSE06 single point with a search for lower states in our DFT code, 6 runs (282 atoms): 32 to 52 s each on one H100.", "HISS single point with a search for lower states in our DFT code, 3 runs (282 atoms): 56 to 126 s each on one H100.", "HISS single point with a search for lower states in our DFT code (282 atoms): 53 s on one H200.", "TASK single point with a search for lower states in our DFT code, 3 runs (282 atoms): 11 to 18 s each on one H100.", "TASK single point with a search for lower states in our DFT code (282 atoms): 84 s on 16 vCPUs (AMD EPYC).", "HSE06 relaxation in our DFT code (564 atoms): 32 s on one H200."]}